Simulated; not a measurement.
{"formula": "CsNaHfBr6", "space_group": "P-31c", "property": "effective masses", "method": {"name": "r²SCAN+rVV10 without spin–orbit coupling or phonons, as the bare bands' conductivity masses, averaged over each edge's carriers at 300 K", "program": "The DFT code and BoltzTraP2 26.3.1"}, "notes": ["A carrier's mass is the harmonic mean over directions.", "The distance to the next band is the least at one k-point, among the states within 0.1 eV of the edge.", "The remaining notes are on the crystal's structure and ground state.", "The gap of a halide in r²SCAN+rVV10 is typically 25 to 35% too narrow, by our tests.", "With spin–orbit coupling a gap in r²SCAN+rVV10 is usually too narrow, so it needn't be nearer the real one than the gap without."], "caution": "Some of these results are doubtful; see the notes after them.", "structure": {"cell": {"a": 7.206, "c": 15.67}, "sites": [["Cs", "2b", 0, 0, 0], ["Na", "2c", "1/3", "2/3", 0.25], ["Hf", "2d", "2/3", "1/3", 0.25], ["Br", "12i", 0.0306, 0.3807, 0.6526]], "relaxed_in": "r²SCAN+rVV10", "starting_structure": "a calculated one from the Alexandria database"}, "values": {"electron_mass_mₑ": 5.5, "electron_masses_by_direction_mₑ": {"in the ab plane": 4.5, "along c": 11}, "electron_density_of_states_mass_mₑ": 8.5, "effective_density_of_conduction_states_at_300_K_per_cm3": 6.3e+20, "conduction_bottom_at": "M", "distance_to_the_next_conduction_band_eV": 0.0, "hole_mass_mₑ": 20, "hole_masses_by_direction_mₑ": {"in the ab plane": 16, "along c": 41}, "hole_density_of_states_mass_mₑ": 20, "effective_density_of_valence_states_at_300_K_per_cm3": 2.2e+21, "valence_top_at": "M", "distance_to_the_next_valence_band_eV": 0.0}, "ground_state": {"method": "r²SCAN+rVV10", "program": "dft", "energy_above_hull_meV_per_atom": 65, "magnetic_order": "none"}, "notes_on_the_results": {"notes": ["The interpolation failed our checks on a uniform k-mesh of 108 points, so these masses are from one of 256, with any finer points near the band edges."], "on_the_method": {"known_error": "We have no test on bands as narrow as its electrons' and holes', whose masses depend strongly on the functional, and whose real carriers often hop as small polarons."}}, "run_times": {"this_property": ["r²SCAN+rVV10 single point with band energies, 10 runs (18 atoms, 32 k-points): from 11 s (bands at 18 k-points) to 1.9 min (bands at 320 k-points) on 16 vCPUs (Intel Xeon), summing to 8.6 min.", "BoltzTraP2, band interpolation and Boltzmann transport, 2 runs (18 atoms, 19 bands): 5 s (85 irreducible k-points) and 9 s (462 irreducible k-points) on 4 vCPUs (AMD EPYC).", "Together these used 2.3 vCPU-hours."]}}